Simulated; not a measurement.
{"formula": "Au8Sn2Bi", "space_group": "C2/m", "property": "Bader charges", "method": {"name": "r²SCAN, with Bader's analysis of the density", "program": "our DFT code", "known_error": "In our tests on over 100 crystals, our DFT code's and VASP's mean charges of an element differed by 0.01 e in the median, and by about 0.3 e at most, in perchlorates, where our DFT code's match a calculation with all the electrons."}, "notes": ["Sites are numbered by element in the order of the structure's list, and are given only where an element's atoms differ by 0.05 e or more.", "A Bader charge is not an oxidation state: in a salt it's usually smaller, and in an alloy it also counts how the atoms share the space.", "Our own script averages the atoms' charges, and gives any maximum of the density on a bond between two like atoms of a non-metal or metalloid to those atoms.", "Electrons between the atoms, as in an electride, count as an atom's unless the density has a maximum there.", "The values leave out spin–orbit coupling."], "caution": "The crystal's structure or ground state is in some doubt; see the notes after the results.", "structure": {"cell": {"a": 14.608, "b": 3.793, "c": 9.332, "beta": 117.42}, "sites": [["Au", "4i", 0.0508, 0, 0.4097], ["Au", "4i", 0.2389, 0, 0.8808], ["Au", "4i", 0.3576, 0, 0.7159], ["Au", "4i", 0.4218, 0, 0.1784], ["Sn", "4i", 0.3093, 0, 0.3711], ["Bi", "2a", 0, 0, 0]], "relaxed_in": "r²SCAN", "starting_structure": "a calculated one from the Alexandria database"}, "values": {"mean_charges_e": {"Au": -0.3, "Sn": 0.87, "Bi": 0.69}, "charges_of_unlike_sites_e": {"Au1": -0.28, "Au2": -0.24, "Au3": -0.42, "Au4": -0.26}, "mean_basin_volumes_Å3": {"Au": 21.0, "Sn": 18.6, "Bi": 24.1}}, "ground_state": {"method": "r²SCAN", "program": "our DFT code", "energy_above_hull_meV_per_atom": 69, "magnetic_order": "none"}, "notes_on_the_results": {"notes": ["The remaining notes are on the crystal's structure and ground state.", "Started from a learned potential's guess instead, DFT relaxes the crystal into another form, with space group C2/m and 21.07 Å³ per atom, which is 6 meV per atom lower, and which the energy above the hull doesn't count."]}, "run_times": {"this_property": ["Our DFT code, r²SCAN single point with Bader charges (11 atoms, 432 k-points): 31 s on 16 vCPUs (Intel Xeon)."]}}